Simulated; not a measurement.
{"material": "amorphous SiO₂/largely crystalline HfO₂ with an oxide layer of 50% La and 50% Pr", "family": "dipole layers between amorphous silica and largely crystalline hafnia", "design": {"dopant": "Pr", "codopant": "La", "share": 50}, "added_cations_1e14_per_cm2": {"La": 3.63, "Pr": 3.63}, "method": "Learned potentials made this structure. NEP89 quenched the two films, and PET-MAD relaxed them, and then, with every mass set to 25 u, melted the middle of the stack at 5000 K, held it at 3200 K for 4.5 ps, cooled it to 1400 K in 9 ps and then to 100 K, and relaxed it. r²SCAN in our DFT code at 500 eV (PAW, Γ point, dipole correction) then relaxed it for up to 12 steps, towards 0.12 eV/Å. Atoms tagged 0 stayed where the potentials put them, and those tagged 2 moved as one body. The undoped stacks' and crystalline oxides' values were calculated beforehand in our DFT code, with the same PAW files. A threshold shift is the vacuum step of a blank, which is the same stack with a layer of HfO₂, less this stack's. The learned potential is poor for open 4f shells, so it melted La in place of Pr, and only the DFT relaxation tells the two apart. There Pr is trivalent, with its 4f electrons held in the core, so their levels are left out of the gap.", "check_against_measurements": "This method missed its check: for six elements, differences between mean shifts were 0.32 V off, where 0.25 was allowed and predicting no change gives 0.44. That supports a large change's direction, and not its size. The other quantities are unchecked. No measured shift was compared for Pr.", "limits": "There is no silicon channel, gate metal or fixed charge, and the layer was put at the interface by hand. The potentials have no explicit long-range electrostatics. PET-MAD's energies favour large dipoles more than r²SCAN's do, so it probably exaggerates differences between layers. The slab's free faces can set its gap. The melt's height is fixed by an assumed volume for each oxide, which the added thickness mostly repeats.", "note": "This is one small glass. Its step scatters from glass to glass by 0.6 to 1.2 V, depending on the layer, so only the mean of many is a prediction. A state's shares are as our DFT code divides it among the atoms, and another division would give other shares.", "caution": "Some of these results are doubtful; see the notes after them.", "zero_of_the_shifts": "The blank only adds HfO₂ to HfO₂, which should shift nothing, yet its vacuum step lies 0.26 ± 0.05 V from that of the stack with no layer, for an unknown cause. So the zero of these shifts is unsure by about that much, and those from the blank were mostly more negative than the measured ones.", "threshold_shift_of_all_cells_V": {"mean": -0.665, "standard_error": 0.074, "cells": 126, "mean_from_the_stack_with_no_layer": -0.4}, "r2SCAN": {"vacuum_step_hafnia_less_silica_eV": -0.4, "slab_gap_eV": 4.014, "highest_filled_state_shares": {"O": 0.94, "Si": 0.0, "Hf": 0.04, "Pr": 0.01, "La": 0.02}, "lowest_empty_state_shares": {"O": 0.4, "Si": 0.0, "Hf": 0.29, "Pr": 0.01, "La": 0.3}, "threshold_shift_V": -1.302, "largest_force_left_eV_per_angstrom": 0.068, "dopants": {"La": {"effective_coordination_number": 5.6, "oxygen_bond_angstrom": 2.44, "share_of_its_oxygens_on_Si": 0.2, "share_of_its_oxygens_on_Hf": 0.88}, "Pr": {"effective_coordination_number": 5.63, "oxygen_bond_angstrom": 2.419, "share_of_its_oxygens_on_Si": 0.45, "share_of_its_oxygens_on_Hf": 0.7}}, "Si_O_Si_bridges": 42, "oxygens_on_one_Si": 12, "O_O_bonds": 0}, "structure_from_the_learned_potentials": {"cell_angstrom": [10.5, 10.5, 29.0], "elements": "O O O O O Si Si Si Si O Si Si O O O O O O O O Si Si O O Si Si O O O O Si O O Si Si O O Si O O Si Si Si Si O Si O O O O O O Si Si O O O Si O O O O O Si O O O O O Si O O Hf O Hf Hf Hf Hf O O O O O O O O O O O Hf O O O O O O O O O O O O O O Hf Hf Hf O O O O O Hf Hf Hf O O O O O Hf Hf Hf Hf Hf Hf O Hf O Hf Hf O O O O O Hf Hf O O Hf O O O O O O O O Pr O Pr O La Pr La Pr La O O O O O La", "tags": "01101001111001001110010101100011110000111111101110000111000000000011100122111121112121122122212112121221121221212121121212212222112211112122211211111111111111111111", "positions_angstrom": [[1.5, 6.109, 8.404], [3.795, 3.468, 11.198], [1.65, 2.349, 12.151], [9.453, 1.032, 5.077], [10.308, 7.51, 12.528], [4.208, 8.184, 6.082], [9.647, 2.476, 5.872], [0.236, 7.801, 16.07], [0.78, 3.282, 13.13], [3.67, 9.537, 10.159], [7.666, 3.948, 9.337], [3.072, 6.487, 8.271], [7.533, 4.379, 7.774], [10.263, 4.227, 12.112], [8.498, 3.562, 5.459], [2.8, 2.696, 7.396], [2.363, 1.63, 9.733], [1.529, 4.478, 13.981], [6.058, 8.211, 17.062], [9.347, 2.106, 7.435], [7.524, 4.675, 6.187], [10.328, 4.406, 10.465], [7.769, 8.031, 7.516], [1.369, 3.998, 10.142], [6.704, 9.218, 7.546], [0.163, 6.906, 8.792], [5.203, 0.29, 16.105], [3.265, 4.152, 5.312], [8.193, 6.123, 5.803], [9.105, 8.671, 5.276], [2.353, 2.86, 10.781], [5.056, 5.125, 12.919], [9.083, 0.222, 9.556], [6.78, 1.799, 11.082], [9.963, 10.041, 5.589], [0.976, 9.902, 5.069], [5.645, 8.907, 6.361], [2.952, 1.328, 8.261], [5.744, 0.558, 10.858], [4.45, 5.746, 19.487], [3.497, 8.094, 10.813], [0.485, 8.44, 11.406], [8.918, 10.342, 11.142], [4.812, 3.573, 12.528], [9.951, 5.869, 9.84], [2.338, 2.895, 5.84], [8.166, 1.186, 11.69], [3.546, 6.831, 9.781], [7.113, 5.142, 10.241], [3.351, 7.867, 7.436], [0.69, 3.065, 5.708], [9.98, 10.101, 7.211], [4.397, 5.188, 5.95], [5.004, 10.288, 9.66], [5.974, 9.139, 9.018], [3.678, 0.16, 19.96], [5.934, 4.643, 5.747], [2.359, 10.478, 5.684], [3.961, 5.355, 7.519], [3.424, 9.337, 5.262], [2.252, 0.192, 7.316], [2.692, 1.472, 5.09], [4.458, 0.77, 8.525], [8.807, 7.499, 6.409], [10.143, 7.243, 7.272], [4.354, 6.725, 5.335], [8.118, 9.049, 11.767], [9.196, 3.503, 9.779], [6.905, 2.528, 9.631], [9.003, 0.622, 7.992], [7.481, 0.161, 7.563], [0.317, 8.194, 9.774], [3.853, 5.122, 23.502], [5.003, 3.371, 23.927], [10.438, 4.027, 18.497], [2.015, 4.735, 16.133], [2.43, 8.915, 19.692], [4.004, 1.901, 15.493], [10.253, 3.38, 23.931], [5.297, 3.064, 16.481], [6.916, 6.896, 20.214], [7.54, 4.25, 15.425], [2.561, 3.378, 23.878], [6.23, 2.867, 12.141], [5.324, 5.122, 22.113], [2.618, 0.395, 15.225], [6.502, 0.044, 20.382], [5.323, 8.624, 22.11], [10.25, 10.379, 23.926], [5.23, 1.469, 19.814], [7.808, 10.378, 23.876], [7.85, 8.628, 21.919], [5.324, 1.625, 22.108], [1.161, 3.424, 20.233], [2.559, 10.375, 23.873], [6.474, 1.364, 18.247], [3.773, 5.328, 15.58], [2.603, 1.63, 21.918], [6.392, 3.272, 20.302], [2.601, 8.629, 21.914], [2.358, 2.776, 16.32], [5.0, 10.374, 23.923], [4.998, 6.872, 23.925], [1.841, 4.967, 18.19], [8.876, 8.382, 13.886], [1.189, 10.38, 22.4], [1.962, 1.393, 19.406], [7.852, 5.126, 21.921], [10.249, 6.876, 23.927], [9.358, 7.071, 15.512], [7.807, 6.881, 23.876], [3.593, 2.791, 19.401], [6.442, 3.374, 22.401], [7.195, 2.891, 16.859], [1.192, 3.381, 22.402], [6.613, 5.562, 17.945], [8.397, 3.375, 18.521], [7.853, 1.63, 21.92], [8.336, 9.622, 18.326], [7.81, 3.378, 23.878], [2.931, 4.649, 19.822], [3.851, 8.623, 23.499], [9.102, 8.627, 23.504], [5.594, 7.182, 18.738], [6.438, 6.874, 22.402], [9.105, 5.126, 23.505], [2.557, 6.879, 23.869], [3.856, 1.624, 23.502], [0.239, 1.958, 18.342], [7.466, 4.919, 19.667], [6.44, 10.375, 22.401], [0.073, 8.629, 22.114], [10.426, 4.372, 16.538], [9.38, 5.549, 19.388], [3.804, 8.143, 18.544], [1.511, 6.873, 15.597], [9.105, 1.629, 23.505], [7.05, 10.092, 16.715], [0.075, 1.633, 22.114], [2.602, 5.124, 21.916], [1.187, 6.878, 22.398], [0.297, 8.063, 17.654], [0.941, 10.333, 20.312], [0.073, 5.128, 22.112], [2.084, 10.403, 18.02], [4.602, 7.742, 11.893], [8.247, 1.299, 16.354], [7.67, 9.44, 14.967], [2.092, 8.169, 11.652], [3.068, 6.516, 13.512], [10.459, 9.988, 11.64], [0.52, 1.007, 15.978], [7.68, 6.758, 13.574], [8.529, 1.047, 19.548], [5.956, 6.079, 15.444], [9.535, 7.913, 19.572], [6.706, 6.921, 11.484], [3.587, 9.093, 16.272], [10.368, 2.51, 14.173], [1.322, 7.246, 20.235], [4.179, 2.68, 13.704], [0.084, 9.157, 15.123], [4.454, 7.712, 14.674], [9.33, 4.98, 14.457]]}, "structure_after_r2SCAN": {"cell_angstrom": [10.5, 10.5, 29.0], "elements": "O O O O O Si Si Si Si O Si Si O O O O O O O O Si Si O O Si Si O O O O Si O O Si Si O O Si O O Si Si Si Si O Si O O O O O O Si Si O O O Si O O O O O Si O O O O O Si O O Hf O Hf Hf Hf Hf O O O O O O O O O O O Hf O O O O O O O O O O O O O O Hf Hf Hf O O O O O Hf Hf Hf O O O O O Hf Hf Hf Hf Hf Hf O Hf O Hf Hf O O O O O Hf Hf O O Hf O O O O O O O O Pr O Pr O La Pr La Pr La O O O O O La", "tags": "01101001111001001110010101100011110000111111101110000111000000000011100122111121112121122122212112121221121221212121121212212222112211112122211211111111111111111111", "positions_angstrom": [[1.5, 6.109, 8.404], [3.749, 3.499, 11.05], [1.58, 2.436, 12.104], [9.453, 1.032, 5.077], [10.218, 7.496, 12.51], [4.208, 8.184, 6.082], [9.647, 2.476, 5.872], [0.066, 7.876, 16.017], [0.639, 3.352, 13.033], [3.605, 9.54, 10.102], [7.608, 3.928, 9.333], [3.072, 6.487, 8.271], [7.533, 4.379, 7.774], [10.163, 4.282, 11.996], [8.498, 3.562, 5.459], [2.8, 2.696, 7.396], [2.32, 1.61, 9.715], [1.339, 4.57, 13.886], [5.674, 8.318, 16.908], [9.347, 2.106, 7.435], [7.524, 4.675, 6.187], [10.26, 4.391, 10.363], [7.769, 8.031, 7.516], [1.299, 3.984, 10.041], [6.704, 9.218, 7.546], [0.152, 6.901, 8.778], [4.92, 0.36, 15.811], [3.265, 4.152, 5.312], [8.193, 6.123, 5.803], [9.105, 8.671, 5.276], [2.291, 2.877, 10.719], [4.962, 5.203, 12.737], [9.083, 0.239, 9.55], [6.72, 1.79, 11.069], [9.963, 10.041, 5.589], [0.976, 9.902, 5.069], [5.645, 8.907, 6.361], [2.952, 1.328, 8.261], [5.694, 0.536, 10.864], [4.006, 5.801, 19.275], [3.434, 8.118, 10.797], [0.402, 8.429, 11.402], [8.862, 10.339, 11.119], [4.739, 3.635, 12.394], [9.884, 5.845, 9.74], [2.338, 2.895, 5.84], [8.108, 1.179, 11.676], [3.53, 6.837, 9.782], [7.078, 5.118, 10.24], [3.351, 7.867, 7.436], [0.69, 3.065, 5.708], [9.98, 10.101, 7.211], [4.397, 5.188, 5.95], [4.97, 10.27, 9.658], [5.955, 9.129, 9.011], [3.194, 0.231, 19.518], [5.934, 4.643, 5.747], [2.359, 10.478, 5.684], [3.961, 5.355, 7.519], [3.424, 9.337, 5.262], [2.252, 0.192, 7.316], [2.692, 1.472, 5.09], [4.458, 0.77, 8.525], [8.807, 7.499, 6.409], [10.143, 7.243, 7.272], [4.354, 6.725, 5.335], [8.045, 9.03, 11.672], [9.138, 3.458, 9.719], [6.84, 2.506, 9.609], [9.003, 0.622, 7.992], [7.481, 0.161, 7.563], [0.251, 8.183, 9.769], [3.329, 5.14, 23.228], [4.479, 3.389, 23.653], [10.018, 4.12, 18.269], [1.788, 4.82, 16.014], [1.668, 8.885, 19.138], [3.696, 1.977, 15.301], [9.729, 3.399, 23.657], [4.936, 3.051, 16.441], [6.431, 6.944, 19.984], [7.207, 4.309, 15.261], [2.037, 3.397, 23.604], [6.156, 2.88, 12.102], [4.8, 5.14, 21.839], [2.319, 0.524, 14.952], [6.009, 0.034, 20.111], [4.799, 8.642, 21.837], [9.726, 10.398, 23.652], [4.79, 1.462, 19.48], [7.284, 10.396, 23.602], [7.326, 8.646, 21.645], [4.8, 1.644, 21.834], [0.693, 3.464, 19.984], [2.035, 10.394, 23.6], [6.164, 1.298, 17.981], [3.566, 5.353, 15.437], [2.079, 1.649, 21.644], [5.916, 3.288, 20.01], [2.077, 8.648, 21.64], [2.067, 2.857, 16.184], [4.476, 10.392, 23.649], [4.474, 6.89, 23.652], [1.434, 5.063, 18.024], [8.737, 8.413, 13.844], [0.665, 10.399, 22.126], [1.535, 1.454, 19.179], [7.328, 5.145, 21.647], [9.725, 6.895, 23.653], [9.204, 7.104, 15.489], [7.283, 6.899, 23.603], [3.163, 2.846, 19.214], [5.918, 3.393, 22.127], [6.852, 2.874, 16.606], [0.668, 3.399, 22.129], [6.117, 5.712, 17.709], [7.951, 3.438, 18.267], [7.329, 1.648, 21.646], [8.02, 9.648, 18.129], [7.286, 3.396, 23.604], [2.513, 4.678, 19.628], [3.327, 8.642, 23.225], [8.578, 8.645, 23.23], [5.075, 7.302, 18.555], [5.914, 6.892, 22.128], [8.581, 5.145, 23.231], [2.033, 6.897, 23.596], [3.332, 1.642, 23.228], [-0.21, 2.065, 18.088], [6.946, 4.958, 19.387], [5.916, 10.394, 22.127], [-0.451, 8.648, 21.84], [10.146, 4.436, 16.321], [8.855, 5.613, 19.107], [3.274, 8.188, 18.268], [1.361, 7.004, 15.511], [8.581, 1.648, 23.232], [6.723, 10.138, 16.513], [-0.449, 1.651, 21.841], [2.078, 5.142, 21.642], [0.663, 6.896, 22.124], [0.207, 8.185, 17.612], [0.43, 10.397, 20.025], [-0.451, 5.146, 21.838], [1.542, 10.543, 17.668], [4.543, 7.813, 11.869], [7.953, 1.307, 16.102], [7.41, 9.406, 14.803], [2.016, 8.149, 11.618], [2.931, 6.457, 13.378], [10.39, 9.981, 11.652], [0.207, 1.11, 15.844], [7.531, 6.786, 13.517], [8.153, 1.107, 19.338], [5.755, 6.254, 15.353], [8.923, 7.931, 19.477], [6.594, 6.941, 11.436], [3.257, 9.202, 15.985], [10.158, 2.586, 14.007], [0.71, 7.254, 20.002], [4.024, 2.819, 13.566], [-0.154, 9.232, 15.086], [4.197, 7.787, 14.531], [9.06, 4.975, 14.309]]}, "notes_on_the_results": {"known_limit": "Where our DFT code holds a lanthanide's 4f shell in the core, it uses pslibrary's PAW files with an added f projector. That projector was set by agreement with VASP, so a repeat in VASP isn't wholly independent. "}, "run_times": ["melt and quench of 2 cells with the learned potential PET-MAD, 64 runs (164 atoms): 2,612 to 6,873 s each on 4 vCPUs (AMD EPYC, Intel Xeon).", "r²SCAN relaxation in our DFT code, 126 runs (164 atoms): 172 to 1,145 s each on 16 vCPUs (AMD EPYC, Intel Xeon).", "HSE06 single point in our DFT code, 4 runs (164 atoms): 485 to 807 s each on 16 vCPUs (AMD EPYC, Intel Xeon)."]}